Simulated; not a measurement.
{"formula": "La2Se2S", "space_group": "Cmc2_1", "property": "dielectric response", "method": {"name": "r²SCAN perturbation theory for the field, and r²SCAN+rVV10 finite displacements for the vibrations, at 0 K", "program": "dft", "known_error": "In our tests against measurements, in r²SCAN, electronic permittivities of main-group and closed-shell compounds were typically 4% too high (65 crystals), and static ones under 20 were 4% off (85, mostly measured at room temperature)."}, "notes": ["In our tests on crystals that have gaps under 1.5 eV and no Pb or Bi, the electronic permittivity was up to 40% off.", "The indices and the reflectance, at normal incidence, hold well below the gap and above the vibrations, and the polarisability is by Clausius and Mossotti's relation. A single permittivity is a mean over directions, and the single index and the reflectance follow from the mean electronic permittivity. The principal indices are listed lowest first, and the birefringence is their spread.", "Tensors have x along a and y in the plane of a and b, and a Born tensor is that of the atom at its site's listed position, with a row for each direction of the field. An element's sites are numbered in the structure's order.", "The listed frequencies are harmonic, at Γ and transverse, with each degenerate set given once. Stability away from Γ wasn't calculated.", "The static permittivity is for a cell that keeps its shape, so it leaves out any part from a piezoelectric strain.", "The remaining notes are on the crystal's structure and ground state.", "The gap in r²SCAN+rVV10 is typically 20 to 30% too narrow, by our tests."], "caution": "Some of these results are doubtful; see the notes after them.", "values": {"static_permittivity": 18.2, "electronic_permittivity": 7.23, "ionic_permittivity": 10.9, "refractive_index": 2.69, "principal_refractive_indices": [2.643, 2.684, 2.742], "birefringence": 0.099, "reflectance_below_the_gap": 0.21, "electronic_polarisability_Å3_per_formula_unit": 22.5, "static_permittivity_tensor": [[16.6, 0, 0], [0, 18.6, 0], [0, 0, 19.3]], "electronic_permittivity_tensor": [[7.2, 0, 0], [0, 7.52, 0], [0, 0, 6.98]], "born_charges_e": [{"site": "La1", "mean": 4.15, "tensor": [[4.37, 0, 0], [0, 3.82, 0.23], [0, 0.07, 4.27]]}, {"site": "La2", "mean": 3.99, "tensor": [[4.16, 0, 0], [0, 4.48, -0.27], [0, 0.04, 3.34]]}, {"site": "Se1", "mean": -2.73, "tensor": [[-2.78, 0, 0], [0, -3.18, 0.29], [0, 0.11, -2.22]]}, {"site": "Se2", "mean": -2.65, "tensor": [[-2.99, 0, 0], [0, -2.28, 0.31], [0, 0.3, -2.67]]}, {"site": "S", "mean": -2.77, "tensor": [[-2.76, 0, 0], [0, -2.84, -0.77], [0, -0.48, -2.72]]}], "infrared_active_frequencies_cm-1": [68, 72, 74, 76, 79, 92, 118, 120, 121, 130, 145, 153, 154, 156, 157, 169, 173, 184, 205, 238, 278, 288], "permittivity_that_each_adds": [0.31, 1.29, 0.81, 0.03, 0.28, 0.37, 0.43, 0.08, 1.0, 0.01, 1.52, 0.88, 0.22, 1.85, 0.34, 0.02, 0.0, 0.38, 0.06, 0.55, 0.26, 0.26], "other_optical_frequencies_cm-1": [70, 92, 113, 140, 237], "highest_polar_longitudinal_frequency_cm-1": 310}, "structure": {"cell": {"a": 4.279, "b": 17.675, "c": 7.38}, "sites": [["La", "4a", 0, 0.0532, 0], ["La", "4a", 0, 0.3154, 0.029], ["Se", "4a", 0, 0.3082, 0.4695], ["Se", "4a", 0, 0.4671, 0.2047], ["S", "4a", 0, 0.1095, 0.3643]], "relaxed_in": "r²SCAN+rVV10", "starting_structure": "a calculated one from the Alexandria database"}, "ground_state": {"method": "r²SCAN+rVV10", "program": "dft", "energy_above_hull_meV_per_atom": 80, "magnetic_order": "none"}, "notes_on_the_results": {"notes": ["The least direct gap is only 1.46 eV in r²SCAN+rVV10, whose gaps are usually too narrow, so the electronic permittivity and the figures that grow with it may be too large. In our tests r²SCAN's ε∞ was 7% above measurement in GaAs, but 29% in Cu₂O, whose band edge has d states.", "Of the 10.9 that the ions add to the mean permittivity, 1.85 comes from the vibration at 156 cm⁻¹ (kinetic energy 66% Se and 33% La), 1.52 from that at 145 cm⁻¹ (64% Se and 36% La) and 1.29 from that at 72 cm⁻¹ (70% La and 21% Se). The lowest vibration that adds 0.1 or more is at 68 cm⁻¹ (67% La and 32% Se), and adds 0.31. The polar vibrations' mean frequency, weighted by what each adds and taken over inverse squares, is 110 cm⁻¹.", "The lowest optical vibration's kinetic energy is 67% La and 32% Se, and the highest one's 86% S."]}, "run_times": {"this_property": ["r²SCAN+rVV10 finite-difference Γ-point phonons with their ground state (10 atoms, 120 k-points): 78 s on 16 vCPUs (AMD EPYC).", "r²SCAN DFPT permittivity and Born charges with their ground state (10 atoms, 120 k-points, further k-points of its own for the field's response): 27 s on 16 vCPUs (AMD EPYC).", "Together these used 28 vCPU-minutes."]}}